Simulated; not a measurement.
{"subject": "A step of wet etching: the Si–N bond of Si(NHSiH₃)₂F–NHSiH₃, attacked in water by HF₂⁻, with 3 further water molecules", "context": "The cluster is a free molecule that stands for one site of silicon nitride, with no lattice to hold it. The etchant is met in buffered and dilute HF. Clusters and etchants are crossed systematically, so this needn't be a workable etch, and one step's rate isn't a film's etch rate.", "cluster_smiles": "F[Si:1](N[SiH3])(N[SiH3])[NH:2][SiH3]", "etchant_smiles": "[F-:3].F", "numbered_atoms": "1 is the centre, 2 leaves it, and 3 or an atom like it attacks. Protons on N, O, S and halogens are free to move, so the names are of the starting forms.", "total_charge": -1, "method": {"search": "A learned potential (OrbMol-v2), with a correction for the solvent that we fitted to DFT, searched at random for the complexes, intermediates and saddles, with protons passing directly or by way of the other molecules. It kept only paths on which the named etchant breaks the named bond, though a water may bind the centre too, and which leave the cluster's other bonds whole. So an attack by another of the molecules, on another bond or on a capping group may be faster. Most of that search ran on a quicker network that we taught to copy the potential, which then refined the lowest. All structures are closed shells, so no path by way of radicals, or of the solid's own electrons and holes, was searched.", "structures_and_vibrations": "B3LYP-D4 in PySCF, in a C-PCM continuum of water with SMD's radii (but at least 2 Å for metals), then converged the lowest candidates, followed each saddle downhill to both its ends by relaxations in short steps, and gave the vibrations, by differences of its forces. Its basis is def2-SVP on H to F, and def2-TZVP on heavier atoms without the main groups' f functions, with diffuse functions on N, chalcogens and halogens. Every structure, vibration and energy here is from DFT or beyond. ", "energies": "Final energies are single points by PySCF, in the def2-TZVPD basis with density fitting, in SMD's continuum of water at 25 °C, with SMD18's radii for Br and I and at least 2 Å for each metal. Elements past Kr have def2's scalar-relativistic core potentials, and there is no other relativity, no spin–orbit coupling and no counterpoise correction. The second continuum is C-PCM, with 1.2 times the van der Waals radii (1.32 Å for H, and at least 2.4 Å for metals) and no surface tensions. The values in a vacuum are on the same structures. There most ions with two or more negative charges don't bind their last electrons, which only the basis holds in. CCSD(T) is a composite estimate of its basis limit in a vacuum, with ωB97M-V's solvation energy added: Hartree–Fock in quadruple zeta, MP2's correlation extrapolated from triple and quadruple zeta (both by PySCF), and Psi4's DLPNO-CCSD(T) less its local MP2 in triple zeta, with its normal cut-offs, but for a tight one on pairs and looser ones on triples. The bases are jun-cc-pV(n+d)Z for H, B to F and Al to Cl, cc-pwCVnZ for the d block, and aug-cc-pwCVnZ less its highest diffuse shell for the heavier p block, with core potentials from Cu on. The d block's outer cores and the heavier p block's d shells are correlated, and other cores are frozen. On 14 small reactions of ours, the local approximation was 0.014 eV (0.6% of their mean size) from canonical CCSD(T) on average, and at most 0.04 eV (3%), and bound every complex a little too weakly.", "charges_and_bond_orders": "Charges, Wiberg's bond orders (both in intrinsic atomic orbitals) and frontier levels are ωB97M-V's in SMD. Atoms are numbered by their lines in that point's own structure, and angles are in degrees.", "free_energies": "A free energy adds to each method's energy the zero-point and thermal terms of a rigid rotor and harmonic oscillator, with Grimme's free-rotor entropy for soft modes, at 1 mol/L. Each state is the lowest arrangement that was found for it, with no symmetry number or entropy of conformers, so values are for one bond. Changes of conformer and of hydrogen bonds, the moves of protons away from an intermediate's centre or within the reactants' and products' complexes, and a metal's uptake of water are all taken to be fast.", "barriers_and_rates": "The barrier is the largest rise in free energy along the path, from the separate reactants, their complex, or any intermediate that is reached before that rise's top. B3LYP-D4, with estimated thermal terms, judges which minima off the path are so reached. But where such a minimum seemed deep enough to raise the barrier, and its way in lay within about 30 kJ/mol of that top, ωB97M-V at 25 °C settles it for all methods. Every method's barrier is along the path that is lowest by ωB97M-V, which needn't be its own lowest. Rates are Eyring's, with no tunnelling or recrossing. The continuum is that of pure water at 25 °C at every temperature, which is a rough stand-in for a hot or concentrated bath, and its own entropy is counted in the energy. Bringing molecules together costs a gas's entropy here, so a barrier from the separate reactants probably grows too fast with temperature, by roughly 15 kJ/mol in 100 K, and these rates give no reliable activation energy."}, "known_errors": "These calculations missed their check against measurements, in every method. On 31 measured rates of molecules in water, ωB97M-V's barriers are 13 kJ/mol (17%) off on average, which is over a hundredfold in rate. It orders 49 of 53 clearly different pairs of molecules' rates rightly, but its differences are about as far off as the measured ones are large. Against 19 etch rates of Si, Ge and their compounds, each taken as one site's barrier, it's 27 kJ/mol (30%) off, and orders only 16 of 21 clear pairs rightly, so it doesn't predict selectivities. Its 22 activation energies are 30 kJ/mol (51%) too low on average. No molecule tested an oxidation, fluoride's attack on Si, or any bond of Si or Ge but Si–O, and nothing tested HfO₂, ZrO₂, a low-k film or any III–V compound but AlN. For Si–N bonds, ωB97M-V's barriers are 38 kJ/mol (40%) too low on average against six etch rates of silicon nitride, and they wrongly make it faster than silica in dilute HF. In our own tests, three new searches in place of the one, with an earlier and less thorough way of following them up, moved 102 barriers by 4 kJ/mol (6%) on average, 13 of them by over 10, and by at most 26. Converging and vibrating the structures again in a triple-zeta basis on every atom moved 21 smaller cases' barriers by 1.2 kJ/mol (1.4%) on average, and by at most 4. The forces leave out the grid's response. Adding it, on a finer grid, moved 34 structures' free energies by 0.3 kJ/mol on average (0.4% of a typical barrier), and by at most 3.", "separate_reactants": {"about": "The zero of every level is the cluster alone at 1 mol/L, and the etchant together with its waters at 1 mol/L, each in the continuum. The etchant's waters are arranged as in a further search, for forms with fewer hydrogen bonds, whose softer vibrations lower the free energy. ", "cluster": {"centre": "Si2", "centre's_charge": 1.86, "centre's_neighbours": [{"atoms": "Si2–N7", "group": "NH(Si), which leaves", "length_ang": 1.703, "bond_order": 0.79, "charge": -1.2, "hydrogen_bonds_accepted": 0}, {"atoms": "Si2–F1", "group": "F", "length_ang": 1.627, "bond_order": 0.61, "charge": -0.59, "hydrogen_bonds_accepted": 0, "angle_from_the_leaving_atom": 109}, {"atoms": "Si2–N3", "group": "NH(Si)", "length_ang": 1.703, "bond_order": 0.79, "charge": -1.2, "hydrogen_bonds_accepted": 0, "angle_from_the_leaving_atom": 111}, {"atoms": "Si2–N5", "group": "NH(Si)", "length_ang": 1.704, "bond_order": 0.79, "charge": -1.2, "hydrogen_bonds_accepted": 0, "angle_from_the_leaving_atom": 110}], "highest_filled_eV": -10.02, "lowest_empty_eV": 0.86}, "etchant_with_its_waters": {"molecules": "HF₂⁻ + 3 H₂O", "highest_filled_eV": -11.33, "imaginary_modes_counted_as_real_per_cm": ["52i"]}}, "mechanism": "associative: the centre takes a new group, and the bond breaks afterwards", "lowest_path_found": [{"point": "the reactants' complex", "molecules": "Si₄H₁₂N₃F + HF₂⁻ + 3 H₂O", "free_energy_at_25_C_kJ_per_mol": {"ωB97M-V": 30.9, "PBE0-D3(BJ)": 28.0, "r²SCAN-D4": 22.1, "LC-ωPBE-D3(BJ)": 36.4, "CCSD(T)": 37.6, "ωB97M-V in C-PCM": 30.3}, "energy_without_thermal_terms_by_ωB97M-V_kJ_per_mol": -36.8, "centre": "Si2", "centre's_charge": 1.83, "centre's_neighbours": [{"atoms": "Si2–N7", "group": "NH(Si), which leaves", "length_ang": 1.698, "bond_order": 0.81, "charge": -1.2, "hydrogen_bonds_accepted": 0}, {"atoms": "Si2–F1", "group": "F", "length_ang": 1.646, "bond_order": 0.57, "charge": -0.58, "hydrogen_bonds_accepted": 1, "angle_from_the_leaving_atom": 109}, {"atoms": "Si2–N3", "group": "NH(Si)", "length_ang": 1.698, "bond_order": 0.81, "charge": -1.2, "hydrogen_bonds_accepted": 0, "angle_from_the_leaving_atom": 111}, {"atoms": "Si2–N5", "group": "NH(Si)", "length_ang": 1.709, "bond_order": 0.79, "charge": -1.19, "hydrogen_bonds_accepted": 0, "angle_from_the_leaving_atom": 113}], "imaginary_modes_counted_as_real_per_cm": ["17i"]}, {"point": "saddle 1", "what": "Between the two ends of its descents, Si2–F10 forms.", "unstable_mode_per_cm": "65i", "that_mode_mostly_changes": ["Si2–F10"], "free_energy_at_25_C_kJ_per_mol": {"ωB97M-V": 47.2, "PBE0-D3(BJ)": 52.2, "r²SCAN-D4": 38.2, "LC-ωPBE-D3(BJ)": 58.1, "CCSD(T)": 56.5, "ωB97M-V in C-PCM": 48.5}, "energy_without_thermal_terms_by_ωB97M-V_kJ_per_mol": -23.4, "centre": "Si2", "centre's_charge": 1.83, "centre's_neighbours": [{"atoms": "Si2–N7", "group": "NH(Si), which leaves", "length_ang": 1.729, "bond_order": 0.74, "charge": -1.18, "hydrogen_bonds_accepted": 1}, {"atoms": "Si2–F1", "group": "F", "length_ang": 1.653, "bond_order": 0.56, "charge": -0.59, "hydrogen_bonds_accepted": 0, "angle_from_the_leaving_atom": 100}, {"atoms": "Si2–N3", "group": "NH(Si)", "length_ang": 1.711, "bond_order": 0.78, "charge": -1.19, "hydrogen_bonds_accepted": 0, "angle_from_the_leaving_atom": 116}, {"atoms": "Si2–N5", "group": "NH(Si)", "length_ang": 1.708, "bond_order": 0.79, "charge": -1.19, "hydrogen_bonds_accepted": 0, "angle_from_the_leaving_atom": 116}, {"atoms": "Si2–F10", "group": "F", "length_ang": 2.534, "bond_order": 0.11, "charge": -0.62, "hydrogen_bonds_accepted": 2, "angle_from_the_leaving_atom": 81}], "other_imaginary_modes_counted_as_real_per_cm": ["5i"]}, {"point": "intermediate 1", "what": "an adduct", "molecules": "Si₄H₁₂N₃F₂⁻ + HF + 3 H₂O", "free_energy_at_25_C_kJ_per_mol": {"ωB97M-V": 20.9, "PBE0-D3(BJ)": 26.9, "r²SCAN-D4": 11.7, "LC-ωPBE-D3(BJ)": 28.7, "CCSD(T)": 27.9, "ωB97M-V in C-PCM": 27.5}, "energy_without_thermal_terms_by_ωB97M-V_kJ_per_mol": -64.7, "centre": "Si2", "centre's_charge": 1.81, "centre's_neighbours": [{"atoms": "Si2–N7", "group": "NH(Si), which leaves", "length_ang": 1.748, "bond_order": 0.72, "charge": -1.16, "hydrogen_bonds_accepted": 1}, {"atoms": "Si2–F1", "group": "F", "length_ang": 1.749, "bond_order": 0.43, "charge": -0.62, "hydrogen_bonds_accepted": 0, "angle_from_the_leaving_atom": 89}, {"atoms": "Si2–N3", "group": "NH(Si)", "length_ang": 1.728, "bond_order": 0.77, "charge": -1.17, "hydrogen_bonds_accepted": 0, "angle_from_the_leaving_atom": 123}, {"atoms": "Si2–N5", "group": "NH(Si)", "length_ang": 1.795, "bond_order": 0.64, "charge": -1.1, "hydrogen_bonds_accepted": 1, "angle_from_the_leaving_atom": 118}, {"atoms": "Si2–F9", "group": "F", "length_ang": 1.762, "bond_order": 0.44, "charge": -0.61, "hydrogen_bonds_accepted": 2, "angle_from_the_leaving_atom": 91}]}, {"point": "saddle 2", "what": "Between the two ends of its descents, H26 moves from F10 to O11 and H27 moves from O11 to N7.", "unstable_mode_per_cm": "1003i", "that_mode_mostly_changes": ["N7–H27", "O11–H27"], "free_energy_at_25_C_kJ_per_mol": {"ωB97M-V": 39.4, "PBE0-D3(BJ)": 39.9, "r²SCAN-D4": 21.4, "LC-ωPBE-D3(BJ)": 44.0, "CCSD(T)": 51.2, "ωB97M-V in C-PCM": 44.4}, "energy_without_thermal_terms_by_ωB97M-V_kJ_per_mol": -44.2, "centre": "Si2", "centre's_charge": 1.82, "centre's_neighbours": [{"atoms": "Si2–N7", "group": "NH(Si), which leaves", "length_ang": 1.818, "bond_order": 0.6, "charge": -1.06, "hydrogen_bonds_accepted": 1}, {"atoms": "Si2–F1", "group": "F", "length_ang": 1.768, "bond_order": 0.42, "charge": -0.61, "hydrogen_bonds_accepted": 1, "angle_from_the_leaving_atom": 87}, {"atoms": "Si2–N3", "group": "NH(Si)", "length_ang": 1.73, "bond_order": 0.77, "charge": -1.18, "hydrogen_bonds_accepted": 0, "angle_from_the_leaving_atom": 119}, {"atoms": "Si2–N5", "group": "NH(Si)", "length_ang": 1.729, "bond_order": 0.77, "charge": -1.18, "hydrogen_bonds_accepted": 0, "angle_from_the_leaving_atom": 118}, {"atoms": "Si2–F9", "group": "F", "length_ang": 1.743, "bond_order": 0.45, "charge": -0.62, "hydrogen_bonds_accepted": 1, "angle_from_the_leaving_atom": 90}], "other_changing_bonds": [{"atoms": "N7–H27", "length_ang": 1.307, "bond_order": 0.41}, {"atoms": "F10–H26", "length_ang": 1.339, "bond_order": 0.25}, {"atoms": "O11–H26", "length_ang": 1.068, "bond_order": 0.59}, {"atoms": "O11–H27", "length_ang": 1.211, "bond_order": 0.43}]}, {"point": "intermediate 2", "what": "an adduct", "molecules": "Si₄H₁₃N₃F₂ + F⁻ + 3 H₂O", "free_energy_at_25_C_kJ_per_mol": {"ωB97M-V": 7.4, "PBE0-D3(BJ)": 13.8, "r²SCAN-D4": 0.3, "LC-ωPBE-D3(BJ)": 14.0, "CCSD(T)": 12.9, "ωB97M-V in C-PCM": 19.9}, "energy_without_thermal_terms_by_ωB97M-V_kJ_per_mol": -83.5, "note": "It's the same molecule as intermediate 3, but for its conformer and any protons away from the centre, with a like group named as the one that leaves. So no saddle need be crossed between them.", "centre": "Si2", "centre's_charge": 1.83, "centre's_neighbours": [{"atoms": "Si2–N7", "group": "NH₂(Si), which leaves", "length_ang": 1.872, "bond_order": 0.52, "charge": -0.95, "hydrogen_bonds_accepted": 0}, {"atoms": "Si2–F1", "group": "F", "length_ang": 1.736, "bond_order": 0.45, "charge": -0.62, "hydrogen_bonds_accepted": 1, "angle_from_the_leaving_atom": 87}, {"atoms": "Si2–N3", "group": "NH(Si)", "length_ang": 1.723, "bond_order": 0.78, "charge": -1.18, "hydrogen_bonds_accepted": 0, "angle_from_the_leaving_atom": 114}, {"atoms": "Si2–N5", "group": "NH(Si)", "length_ang": 1.732, "bond_order": 0.78, "charge": -1.16, "hydrogen_bonds_accepted": 1, "angle_from_the_leaving_atom": 117}, {"atoms": "Si2–F9", "group": "F", "length_ang": 1.719, "bond_order": 0.47, "charge": -0.64, "hydrogen_bonds_accepted": 0, "angle_from_the_leaving_atom": 88}], "imaginary_modes_counted_as_real_per_cm": ["20i"]}, {"point": "saddle 3", "what": "Between the two ends of its descents, Si2–N7 breaks.", "unstable_mode_per_cm": "61i", "that_mode_mostly_changes": ["Si2–N7"], "free_energy_at_25_C_kJ_per_mol": {"ωB97M-V": 19.5, "PBE0-D3(BJ)": 29.2, "r²SCAN-D4": 13.3, "LC-ωPBE-D3(BJ)": 33.1, "CCSD(T)": 23.7, "ωB97M-V in C-PCM": 27.2}, "energy_without_thermal_terms_by_ωB97M-V_kJ_per_mol": -55.0, "centre": "Si2", "centre's_charge": 1.9, "centre's_neighbours": [{"atoms": "Si2–N7", "group": "NH₂(Si), which leaves", "length_ang": 2.681, "bond_order": 0.13, "charge": -1.0, "hydrogen_bonds_accepted": 0}, {"atoms": "Si2–F1", "group": "F", "length_ang": 1.644, "bond_order": 0.57, "charge": -0.6, "hydrogen_bonds_accepted": 0, "angle_from_the_leaving_atom": 176}, {"atoms": "Si2–N3", "group": "NH(Si)", "length_ang": 1.701, "bond_order": 0.81, "charge": -1.18, "hydrogen_bonds_accepted": 0, "angle_from_the_leaving_atom": 82}, {"atoms": "Si2–N5", "group": "NH(Si)", "length_ang": 1.693, "bond_order": 0.82, "charge": -1.2, "hydrogen_bonds_accepted": 0, "angle_from_the_leaving_atom": 81}, {"atoms": "Si2–F10", "group": "F", "length_ang": 1.623, "bond_order": 0.61, "charge": -0.57, "hydrogen_bonds_accepted": 1, "angle_from_the_leaving_atom": 77}]}, {"point": "the products' complex", "molecules": "Si₃H₈N₂F₃⁻ + SiH₅N + 3 H₂O", "free_energy_at_25_C_kJ_per_mol": {"ωB97M-V": -37.1, "PBE0-D3(BJ)": -24.1, "r²SCAN-D4": -41.2, "LC-ωPBE-D3(BJ)": -22.6, "CCSD(T)": -32.2, "ωB97M-V in C-PCM": -34.0}, "energy_without_thermal_terms_by_ωB97M-V_kJ_per_mol": -123.7, "centre": "Si2", "centre's_charge": 1.89, "centre's_neighbours": [{"atoms": "Si2–N7", "group": "NH₂(Si), which leaves", "length_ang": 3.778, "bond_order": 0, "charge": -1.0, "hydrogen_bonds_accepted": 1}, {"atoms": "Si2–F1", "group": "F", "length_ang": 1.76, "bond_order": 0.44, "charge": -0.62, "hydrogen_bonds_accepted": 2}, {"atoms": "Si2–N3", "group": "NH(Si)", "length_ang": 1.726, "bond_order": 0.75, "charge": -1.18, "hydrogen_bonds_accepted": 0}, {"atoms": "Si2–N5", "group": "NH(Si)", "length_ang": 1.73, "bond_order": 0.75, "charge": -1.19, "hydrogen_bonds_accepted": 0}, {"atoms": "Si2–F9", "group": "F", "length_ang": 1.732, "bond_order": 0.46, "charge": -0.63, "hydrogen_bonds_accepted": 0}, {"atoms": "Si2–F10", "group": "F", "length_ang": 1.652, "bond_order": 0.58, "charge": -0.61, "hydrogen_bonds_accepted": 0}]}], "barrier": {"at_25_C_kJ_per_mol": {"ωB97M-V": 47.2, "PBE0-D3(BJ)": 52.2, "r²SCAN-D4": 38.2, "LC-ωPBE-D3(BJ)": 58.1, "CCSD(T)": 56.5, "ωB97M-V in C-PCM": 48.5}, "range_over_the_methods_kJ_per_mol": 19.9, "that_range_as_percent_of_ωB97M-V's_barrier": 42, "by_ωB97M-V_it_runs": "from the separate reactants to saddle 1", "its_parts_by_ωB97M-V_kJ_per_mol": {"energy_in_a_vacuum": -96.2, "the_continuum": 72.7, "zero_point_energy": 9.9, "thermal_enthalpy": -4.5, "minus_T_times_entropy": 65.2}, "the_same_rise_by_the_structures'_B3LYP-D4_kJ_per_mol": 57.7}, "rates": [{"celsius": 25, "barrier_by_ωB97M-V_kJ_per_mol": 47.2, "log10_of_the_rate_per_second_with_1_mol_per_L_of_etchant": {"ωB97M-V": 4.5, "PBE0-D3(BJ)": 3.6, "r²SCAN-D4": 6.1, "LC-ωPBE-D3(BJ)": 2.6, "CCSD(T)": 2.9, "ωB97M-V in C-PCM": 4.3}, "log10_of_the_dilute_rate_constant_from_the_separate_reactants_by_ωB97M-V_L_per_mol_s": 4.5}, {"celsius": 80, "barrier_by_ωB97M-V_kJ_per_mol": 58.9, "log10_of_the_rate_per_second_with_1_mol_per_L_of_etchant": {"ωB97M-V": 4.2, "PBE0-D3(BJ)": 3.4, "r²SCAN-D4": 5.5, "LC-ωPBE-D3(BJ)": 2.5, "CCSD(T)": 2.8, "ωB97M-V in C-PCM": 4.0}}], "other_minima": [{"point": "intermediate 3", "what": "an adduct", "molecules": "Si₄H₁₃N₃F₂ + F⁻ + 3 H₂O", "free_energy_at_25_C_kJ_per_mol": {"ωB97M-V": 11.0, "PBE0-D3(BJ)": 17.2, "r²SCAN-D4": 2.4, "LC-ωPBE-D3(BJ)": 18.7, "CCSD(T)": 19.7, "ωB97M-V in C-PCM": 17.2}, "energy_without_thermal_terms_by_ωB97M-V_kJ_per_mol": -81.6, "note": "It's the same molecule as intermediate 2, but for its conformer and any protons away from the centre, with a like group named as the one that leaves. So no saddle need be crossed between them.", "centre": "Si2", "centre's_charge": 1.83, "centre's_neighbours": [{"atoms": "Si2–N7", "group": "NH(Si), which leaves", "length_ang": 1.722, "bond_order": 0.8, "charge": -1.17, "hydrogen_bonds_accepted": 0}, {"atoms": "Si2–F1", "group": "F", "length_ang": 1.749, "bond_order": 0.43, "charge": -0.62, "hydrogen_bonds_accepted": 1, "angle_from_the_leaving_atom": 90}, {"atoms": "Si2–N3", "group": "NH(Si)", "length_ang": 1.725, "bond_order": 0.77, "charge": -1.18, "hydrogen_bonds_accepted": 0, "angle_from_the_leaving_atom": 129}, {"atoms": "Si2–N5", "group": "NH₂(Si)", "length_ang": 1.862, "bond_order": 0.52, "charge": -0.97, "hydrogen_bonds_accepted": 0, "angle_from_the_leaving_atom": 117}, {"atoms": "Si2–F9", "group": "F", "length_ang": 1.725, "bond_order": 0.47, "charge": -0.63, "hydrogen_bonds_accepted": 1, "angle_from_the_leaving_atom": 92}]}], "ways_into_side_wells": [{"from": "the reactants' complex", "to": "an adduct", "point": "saddle 4", "what": "Between the two ends of its descents, Si2–O13 forms.", "unstable_mode_per_cm": "67i", "that_mode_mostly_changes": ["Si2–O13"], "free_energy_at_25_C_kJ_per_mol": {"ωB97M-V": 77.5, "PBE0-D3(BJ)": 75.2, "r²SCAN-D4": 59.7, "LC-ωPBE-D3(BJ)": 84.0, "CCSD(T)": 92.1, "ωB97M-V in C-PCM": 75.4}, "energy_without_thermal_terms_by_ωB97M-V_kJ_per_mol": -7.5, "centre": "Si2", "centre's_charge": 1.81, "centre's_neighbours": [{"atoms": "Si2–N7", "group": "NH(Si), which leaves", "length_ang": 1.73, "bond_order": 0.74, "charge": -1.18, "hydrogen_bonds_accepted": 1}, {"atoms": "Si2–F1", "group": "F", "length_ang": 1.658, "bond_order": 0.55, "charge": -0.59, "hydrogen_bonds_accepted": 0, "angle_from_the_leaving_atom": 99}, {"atoms": "Si2–N3", "group": "NH(Si)", "length_ang": 1.714, "bond_order": 0.78, "charge": -1.19, "hydrogen_bonds_accepted": 0, "angle_from_the_leaving_atom": 118}, {"atoms": "Si2–N5", "group": "NH(Si)", "length_ang": 1.709, "bond_order": 0.79, "charge": -1.2, "hydrogen_bonds_accepted": 0, "angle_from_the_leaving_atom": 115}, {"atoms": "Si2–O13", "group": "OH₂", "length_ang": 2.634, "bond_order": 0.12, "charge": -0.81, "hydrogen_bonds_accepted": 0, "angle_from_the_leaving_atom": 83}]}, {"from": "an adduct", "to": "an adduct", "point": "saddle 5", "what": "Between the two ends of its descents, H26 moves from F10 to O11, H28 moves from O11 to N7 and H32 moves from O13 to F9.", "unstable_mode_per_cm": "1047i", "that_mode_mostly_changes": ["N7–H28", "O11–H28"], "free_energy_at_25_C_kJ_per_mol": {"ωB97M-V": 79.5, "PBE0-D3(BJ)": 72.9, "r²SCAN-D4": 57.5, "LC-ωPBE-D3(BJ)": 77.6, "CCSD(T)": 93.9, "ωB97M-V in C-PCM": 80.8}, "energy_without_thermal_terms_by_ωB97M-V_kJ_per_mol": 5.3, "centre": "Si2", "centre's_charge": 1.78, "centre's_neighbours": [{"atoms": "Si2–N7", "group": "NH(Si), which leaves", "length_ang": 1.815, "bond_order": 0.6, "charge": -1.07, "hydrogen_bonds_accepted": 1}, {"atoms": "Si2–F1", "group": "F", "length_ang": 1.762, "bond_order": 0.42, "charge": -0.62, "hydrogen_bonds_accepted": 0, "angle_from_the_leaving_atom": 87}, {"atoms": "Si2–N3", "group": "NH(Si)", "length_ang": 1.735, "bond_order": 0.77, "charge": -1.17, "hydrogen_bonds_accepted": 0, "angle_from_the_leaving_atom": 120}, {"atoms": "Si2–N5", "group": "NH(Si)", "length_ang": 1.733, "bond_order": 0.76, "charge": -1.18, "hydrogen_bonds_accepted": 0, "angle_from_the_leaving_atom": 116}, {"atoms": "Si2–O13", "group": "OH", "length_ang": 1.814, "bond_order": 0.5, "charge": -0.82, "hydrogen_bonds_accepted": 1, "angle_from_the_leaving_atom": 89}], "other_changing_bonds": [{"atoms": "N7–H28", "length_ang": 1.333, "bond_order": 0.39}, {"atoms": "F9–H32", "length_ang": 1.062, "bond_order": 0.49}, {"atoms": "F10–H26", "length_ang": 1.253, "bond_order": 0.31}, {"atoms": "O11–H26", "length_ang": 1.114, "bond_order": 0.52}, {"atoms": "O11–H28", "length_ang": 1.192, "bond_order": 0.45}, {"atoms": "O13–H32", "length_ang": 1.309, "bond_order": 0.33}]}], "net_reaction": {"about": "That bond's reaction with the neutral reagent, between separate molecules in the continuum with no explicit water, each at 1 mol/L but for water, which is pure. Against eight measured equilibria, ωB97M-V's net reactions are 28 kJ/mol (109%) too favourable for the four in which HF replaces a borate's OH, and 6 (47%) off on average for the rest. Against the NBS tables (Wagman et al., J. Phys. Chem. Ref. Data 11, Suppl. 2, 1982), ωB97M-V in SMD hydrates a lone HF 14 kJ/mol (43%) too weakly, and a water 4 kJ/mol (16%) too strongly, which by itself makes the side with HF too high.", "smiles": "F + F[Si](N[SiH3])(N[SiH3])N[SiH3] >> F[Si](F)(N[SiH3])N[SiH3] + N[SiH3]", "free_energy_at_25_C_kJ_per_mol": {"ωB97M-V": -67.5, "PBE0-D3(BJ)": -61.6, "r²SCAN-D4": -72.6, "LC-ωPBE-D3(BJ)": -59.2, "CCSD(T)": -67.9, "ωB97M-V in C-PCM": -68.1}, "energy_without_thermal_terms_by_ωB97M-V_kJ_per_mol": -60.4}, "other_saddles_or_held_points": {"about": "These are the structures' own B3LYP-D4 energies, with no thermal terms, above the reactants' complex. None is on the paths above.", "list": [{"between": ["the reactants' complex", "intermediate 2"], "is_a_saddle": true, "energy_kJ_per_mol": 39.0, "changing_bonds_ang": ["Si–F 2.88"]}, {"between": ["the reactants' complex", "intermediate 3"], "is_a_saddle": true, "energy_kJ_per_mol": 40.8, "changing_bonds_ang": ["Si–F 2.80", "N–H 1.49", "F–H 1.03"]}]}, "starts_in_the_search": 9287, "series": ["SiF–NHSiH₃, with F or NHSiH₃ on the centre, in which what changes is the number of NHSiH₃ groups on the centre", "Si(NHSiH₃)₂F–NHSiH₃ with each etchant"], "structures_ang": {"the separate cluster": ["F 2.335 0.497 1.567", "Si 1.005 0.212 0.675", "N 0.763 -1.472 0.594", "Si -0.725 -2.318 0.884", "N 1.253 0.856 -0.883", "Si 0.947 0.055 -2.392", "N -0.323 0.971 1.425", "Si -1.495 1.994 0.653", "H 1.566 -2.056 0.354", "H -1.124 -2.294 2.315", "H -0.524 -3.727 0.468", "H -1.836 -1.725 0.099", "H 1.613 1.810 -0.951", "H 1.922 -1.033 -2.667", "H 1.054 1.072 -3.465", "H -0.410 -0.544 -2.410", "H -0.460 0.817 2.426", "H -0.924 3.302 0.241", "H -2.584 2.236 1.629", "H -2.053 1.347 -0.560"], "the reactants' complex": ["F -1.538 1.034 -0.857", "Si 0.058 0.647 -0.740", "N 0.268 -0.968 -1.219", "Si 0.491 -1.558 -2.830", "N 0.771 1.754 -1.829", "Si 2.454 1.970 -2.184", "N 0.553 0.881 0.868", "Si 0.965 2.376 1.635", "F 0.212 -2.992 0.941", "F 0.492 -1.487 2.637", "O -1.817 -0.313 3.316", "O -2.464 -3.061 0.254", "O -3.232 -0.459 0.955", "H 0.265 -1.687 -0.484", "H 1.828 -1.209 -3.382", "H -0.523 -0.992 -3.756", "H 0.363 -3.035 -2.799", "H 0.125 2.369 -2.326", "H 2.734 1.782 -3.630", "H 3.200 0.958 -1.400", "H 2.926 3.327 -1.807", "H 0.590 0.052 1.474", "H 2.350 2.819 1.321", "H 0.853 2.194 3.103", "H 0.048 3.457 1.194", "H 0.355 -2.268 1.785", "H -1.592 0.600 3.552", "H -0.953 -0.740 3.107", "H -1.516 -3.075 0.496", "H -2.755 -2.148 0.479", "H -2.779 0.124 0.323", "H -2.731 -0.350 1.801"], "saddle 1": ["F -1.283 1.949 0.941", "Si -0.823 0.382 0.686", "N 0.198 0.162 2.041", "Si 0.887 1.383 3.050", "N -2.336 -0.411 0.677", "Si -3.910 0.285 0.820", "N -0.034 0.550 -0.843", "Si 0.056 2.007 -1.784", "F 2.001 -2.533 0.940", "F -0.163 -2.037 0.323", "O -0.025 -2.406 -2.368", "O 2.767 -0.211 -0.370", "O 2.554 -1.371 -2.875", "H 0.522 -0.787 2.217", "H 1.537 2.456 2.254", "H 1.907 0.733 3.910", "H -0.118 2.041 3.927", "H -2.292 -1.423 0.568", "H -4.177 1.293 -0.240", "H -4.116 0.966 2.126", "H -4.899 -0.814 0.697", "H -0.051 -0.298 -1.415", "H -1.270 2.544 -2.194", "H 0.830 1.697 -3.012", "H 0.756 3.063 -1.014", "H 1.854 0.151 -0.418", "H 0.880 -2.080 -2.570", "H -0.090 -2.373 -1.389", "H 2.659 -1.022 0.169", "H 0.999 -2.326 0.662", "H 2.708 -0.924 -2.006", "H 2.471 -0.645 -3.512"], "intermediate 1": ["F 0.315 1.638 0.538", "Si -0.174 0.178 -0.291", "N -1.832 0.570 -0.002", "Si -2.447 1.842 0.986", "N 0.640 0.779 -1.773", "Si 0.884 2.508 -2.027", "N 0.784 -0.755 0.835", "Si 2.017 -0.102 1.868", "F -0.631 -1.288 -1.157", "F 2.869 -0.313 -1.948", "O -2.231 -3.052 0.367", "O -1.235 -1.748 2.679", "O 1.561 -2.807 -2.078", "H 0.714 -2.417 -1.791", "H -2.147 3.202 0.467", "H -1.956 1.788 2.389", "H -3.926 1.690 1.022", "H 0.232 0.342 -2.606", "H -0.318 3.316 -1.718", "H 1.200 2.675 -3.469", "H 2.036 2.984 -1.232", "H 1.933 0.168 -1.838", "H 2.998 0.769 1.172", "H 2.761 -1.261 2.431", "H 1.443 0.665 3.000", "H -2.523 -0.085 -0.362", "H -1.719 -2.519 -0.269", "H 0.937 -1.727 0.565", "H -0.559 -1.315 2.104", "H -1.982 -2.660 1.233", "H -1.807 -1.024 2.976", "H 2.164 -2.040 -2.069"], "saddle 2": ["F 0.761 1.464 -0.495", "Si 0.452 0.182 0.683", "N -1.152 0.774 0.946", "Si -2.242 0.350 2.213", "N 1.825 0.699 1.598", "Si 2.745 2.143 1.396", "N 0.735 -0.994 -0.674", "Si 2.080 -0.732 -1.804", "F 0.145 -1.153 1.761", "F -3.022 -2.181 -0.966", "O -1.300 -0.999 -2.156", "O -1.426 -3.343 0.792", "O -1.290 1.746 -2.347", "H -1.412 1.605 0.418", "H -1.627 0.429 3.565", "H -2.821 -1.009 2.078", "H -3.364 1.326 2.169", "H 2.042 0.147 2.426", "H 3.531 2.183 0.136", "H 3.707 2.211 2.529", "H 1.918 3.378 1.433", "H 0.763 -1.951 -0.309", "H 2.408 -2.057 -2.384", "H 1.646 0.177 -2.884", "H 3.275 -0.188 -1.125", "H -2.102 -1.480 -1.642", "H -0.336 -1.006 -1.423", "H -1.498 -0.040 -2.289", "H -2.039 -2.899 0.150", "H -0.920 -2.614 1.192", "H -0.985 2.051 -3.215", "H -0.498 1.781 -1.772"], "intermediate 2": ["F -0.651 0.074 -1.444", "Si -0.075 -1.083 -0.285", "N -1.512 -2.020 -0.442", "Si -1.919 -3.476 0.396", "N 1.414 -1.208 -1.162", "Si 1.682 -0.680 -2.796", "N -0.199 0.270 1.002", "Si -1.882 0.682 1.546", "F 0.499 -2.120 0.960", "F 1.089 2.585 0.457", "O 0.834 3.553 2.877", "O -0.576 2.882 -1.567", "O 3.158 0.950 0.165", "H -2.178 -1.709 -1.146", "H -2.035 -3.289 1.864", "H -3.244 -3.915 -0.117", "H -0.950 -4.579 0.160", "H 2.048 -1.935 -0.830", "H 0.665 -1.184 -3.754", "H 1.728 0.797 -2.908", "H 3.005 -1.219 -3.206", "H 0.341 -0.025 1.826", "H -2.390 -0.479 2.299", "H -2.689 0.976 0.351", "H -1.756 1.869 2.418", "H 0.277 1.159 0.687", "H -0.062 3.308 3.153", "H 0.917 3.193 1.955", "H -0.734 1.930 -1.699", "H 0.070 2.881 -0.817", "H 2.684 0.186 -0.217", "H 2.442 1.624 0.272"], "saddle 3": ["F 1.710 -2.585 0.390", "Si 0.426 -1.576 0.194", "N -0.350 -2.426 -1.058", "Si 0.182 -3.882 -1.851", "N 1.176 -0.067 0.033", "Si 2.712 0.303 -0.675", "N -1.758 -0.030 0.017", "Si -2.128 0.622 -1.555", "F -0.214 2.066 1.350", "F -0.274 -1.751 1.648", "O 2.202 2.958 1.876", "O -1.707 3.897 0.242", "O -0.537 0.558 3.491", "H -1.234 -2.061 -1.402", "H 1.512 -3.714 -2.488", "H 0.272 -5.032 -0.916", "H -0.824 -4.186 -2.897", "H 0.670 0.742 0.422", "H 3.039 -0.734 -1.685", "H 2.639 1.630 -1.333", "H 3.825 0.343 0.311", "H -1.444 0.681 0.688", "H -2.423 -0.524 -2.453", "H -3.298 1.539 -1.587", "H -0.937 1.351 -2.047", "H -2.500 -0.581 0.452", "H 2.659 2.212 2.291", "H 1.289 2.619 1.688", "H -2.621 3.604 0.368", "H -1.153 3.194 0.676", "H -0.486 -0.328 3.099", "H -0.422 1.159 2.712"], "the products' complex": ["F -0.314 1.837 0.739", "Si 0.435 1.549 -0.828", "N -0.663 0.255 -1.142", "Si -0.663 -0.806 -2.497", "N 1.985 1.426 -0.070", "Si 3.498 1.101 -0.829", "N 0.214 -0.946 2.000", "Si 1.636 -1.728 1.366", "F 1.169 1.311 -2.378", "F -0.048 3.059 -1.291", "O -2.983 2.128 1.076", "O -3.968 -0.369 0.236", "O -2.065 -2.266 1.016", "H -1.774 -2.722 0.212", "H 0.626 -1.517 -2.704", "H -1.003 -0.135 -3.781", "H -1.705 -1.839 -2.244", "H 2.015 1.582 0.936", "H 3.908 2.137 -1.815", "H 4.530 1.075 0.242", "H 3.537 -0.211 -1.526", "H 0.046 0.019 1.702", "H 1.682 -3.073 1.995", "H 1.506 -1.872 -0.099", "H 2.922 -1.044 1.665", "H -1.337 0.030 -0.414", "H -3.140 2.281 2.020", "H 0.115 -0.989 3.016", "H -3.623 0.498 0.544", "H -2.007 2.056 0.990", "H -3.284 -1.021 0.508", "H -1.248 -1.805 1.356"], "intermediate 3": ["F 1.069 -1.101 0.664", "Si -0.580 -0.684 0.259", "N -0.928 -2.356 0.011", "Si 0.136 -3.699 0.235", "N 0.074 0.169 -1.262", "Si -0.187 -0.673 -2.836", "N -0.684 0.255 1.698", "Si 0.483 0.385 2.965", "F -2.170 -0.225 -0.229", "F -0.638 2.726 -1.358", "O -2.962 2.476 -0.194", "O 2.846 0.929 -0.423", "O 1.435 3.238 0.086", "H 0.603 3.076 -0.449", "H 0.638 -3.832 1.627", "H -0.645 -4.925 -0.083", "H 1.316 -3.667 -0.666", "H 1.092 0.326 -1.141", "H -1.623 -0.975 -2.975", "H 0.637 -1.897 -2.831", "H 0.263 0.258 -3.892", "H -0.315 1.158 -1.321", "H 0.823 -0.921 3.587", "H -0.116 1.247 4.018", "H 1.757 1.016 2.535", "H -1.884 -2.582 -0.255", "H -2.092 2.664 -0.638", "H -1.561 0.749 1.850", "H 2.388 1.767 -0.163", "H -2.927 1.508 -0.093", "H 2.611 0.292 0.270", "H 1.139 3.297 1.006"], "saddle 4": ["F 0.510 -2.173 0.337", "Si 0.054 -0.760 -0.399", "N -0.530 -1.426 -1.865", "Si -0.528 -3.080 -2.360", "N 1.539 0.085 -0.391", "Si 3.069 -0.515 0.136", "N -1.114 -0.206 0.751", "Si -2.128 -1.267 1.685", "F 1.307 2.947 -0.956", "F -2.206 2.463 0.179", "O -0.093 3.321 0.956", "O 0.398 1.339 2.666", "O -0.713 1.380 -1.728", "H -0.885 -0.749 -2.538", "H -1.322 -3.947 -1.451", "H -1.127 -3.142 -3.717", "H 0.841 -3.659 -2.422", "H 1.528 1.088 -0.609", "H 3.124 -0.789 1.599", "H 3.438 -1.777 -0.554", "H 4.088 0.519 -0.174", "H -0.036 0.688 2.061", "H -3.209 -0.443 2.278", "H -1.357 -1.913 2.776", "H -2.741 -2.349 0.870", "H -1.402 1.799 -1.159", "H -1.057 2.981 0.630", "H 0.567 3.182 0.113", "H 1.322 1.052 2.729", "H 0.186 2.656 1.651", "H -1.571 0.692 0.539", "H 0.046 2.002 -1.636"], "saddle 5": ["F -1.209 -1.328 0.042", "Si -0.706 0.327 -0.297", "N -2.286 0.625 -0.949", "Si -3.660 -0.413 -0.853", "N -0.298 0.523 1.375", "Si -0.465 -0.642 2.633", "N 0.588 -0.383 -1.353", "Si 0.164 -1.693 -2.472", "F 2.084 2.825 -0.670", "F 3.493 -0.125 1.681", "O 2.315 -1.469 0.130", "O 2.769 2.397 1.988", "O -0.131 1.985 -0.755", "H -2.446 1.527 -1.394", "H -3.531 -1.673 -1.629", "H -4.811 0.340 -1.423", "H -4.020 -0.788 0.540", "H 0.150 1.398 1.641", "H 0.336 -1.878 2.424", "H -1.870 -1.067 2.866", "H 0.024 -0.006 3.887", "H 1.103 0.346 -1.856", "H 0.253 -2.992 -1.772", "H -1.186 -1.517 -3.047", "H 1.168 -1.659 -3.564", "H 2.851 -0.819 0.859", "H 1.850 -2.144 0.650", "H 1.499 -0.916 -0.540", "H 2.534 2.642 1.072", "H 3.034 1.447 1.910", "H -0.694 2.698 -0.418", "H 1.099 2.432 -0.707"]}, "run_times": ["search by a learned potential (OrbMol-v2) plus a model of solvation (32 atoms): 1,090 s on 32 vCPUs (AMD EPYC).", "convergence of saddles, with the descents to their ends, by B3LYP-D4 in C-PCM water, in PySCF, 7 runs (32 atoms): 564 to 1,491 s each on 16 vCPUs (AMD EPYC).", "relaxation of the lowest candidates by B3LYP-D4 in C-PCM water, in PySCF, 6 runs (32 atoms): 48 to 730 s each on 16 vCPUs (AMD EPYC, Intel Xeon).", "vibrations by B3LYP-D4 in C-PCM water, in PySCF, 10 runs (32 atoms): 839 to 1,442 s each on 32 vCPUs (AMD EPYC, Intel Xeon).", "def2-TZVPD single points in PySCF, in four functionals in SMD water, and in ωB97M-V also in C-PCM and a vacuum, 12 runs (32 atoms): 698 to 1,185 s each on 8 vCPUs (AMD EPYC, Intel Xeon).", "search by a learned potential (OrbMol-v2) plus a model of solvation, 4 runs (12 to 20 atoms): 138 to 333 s each on 16 vCPUs (AMD EPYC, Intel Xeon).", "relaxation of the lowest candidates by B3LYP-D4 in C-PCM water, in PySCF (20 atoms): 279 s on 8 vCPUs (AMD EPYC).", "vibrations by B3LYP-D4 in C-PCM water, in PySCF, 2 runs (15 to 20 atoms): 170 to 279 s each on 16 vCPUs (AMD EPYC).", "relaxation of the lowest candidates by B3LYP-D4 in C-PCM water, in PySCF, 7 runs (2 to 15 atoms): 12 to 218 s each on 4 vCPUs (AMD EPYC, Intel Xeon).", "vibrations by B3LYP-D4 in C-PCM water, in PySCF, 5 runs (2 to 12 atoms): 7 to 189 s each on 4 vCPUs (AMD EPYC, Intel Xeon).", "def2-TZVPD single points in PySCF, in four functionals in SMD water, and in ωB97M-V also in C-PCM and a vacuum, 6 runs (2 to 20 atoms): 11 to 386 s each on 4 vCPUs (AMD EPYC, Intel Xeon).", "search by a learned potential (OrbMol-v2) plus a model of solvation, 2 runs (2 to 7 atoms): 11 to 22 s each on 4 vCPUs (AMD EPYC)."]}